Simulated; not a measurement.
{"formula": "LuNbO4", "space_group": "C2/c", "property": "point defect", "of": {"defect": "O vacancy", "site": ["O", "8f", 0.2499, 0.0324, 0.793]}, "method": {"name": "r²SCAN supercell at one k-point, searched from several starting structures in PBEsol, corrected for its size, and set against HSE06's band edges", "program": "VASP 6.6.1, with our DFT code for the band edges and the permittivity, our DFT code for the search for higher spins, and pydefect 0.10.1 for the correction", "known_error": "Seven anion vacancies' levels were 0.6 eV from measured ones on average; formation energies were 0.5 eV off for Schottky and Frenkel pairs, nearly all in halides, and a like calculation of neutral oxygen vacancies was 0.8 eV off."}, "notes": ["Charges from +2 to −2 were calculated, in a supercell of 60 atoms whose images lie 9.7 Å apart. There, at one mean-value k-point, away from Γ, VASP relaxed eleven defect structures with PBEsol, and then, with r²SCAN, the best at each charge that the defect held. A relaxation stops, often at its first step in the second functional, once it is predicted to gain under 4 meV more in the first or 8 meV in the second, and that gain is counted. One that runs out of steps may have up to 50 meV left. The size correction (after Kumagai and Oba) uses a static permittivity of 14 to 30 by axis. Of two sites it is on the one that is lowest at a charge of +2, by 0.22 eV in PBEsol. Its other charges were started only there, and on another site its levels may differ.", "The remaining notes are on the crystal's structure and ground state.", "In a wide-gap oxide of Ti, V, Nb, Ta, Mo or W, the gap in r²SCAN is typically 0 to 15% below the measured edge of absorption, by our tests."], "structure": {"cell": {"a": 7.014, "b": 10.833, "c": 5.054, "beta": 132.17}, "sites": [["Lu", "4e", 0, 0.1282, 0.25], ["Nb", "4e", 0, 0.6097, 0.25], ["O", "8f", 0.1651, 0.2881, 0.6631], ["O", "8f", 0.2499, 0.0324, 0.793]], "relaxed_in": "r²SCAN", "starting_structure": "a calculated one from the Materials Project"}, "values": {"host_band_gap_eV": 5.23, "stable_charges": null, "transition_levels": [{"charges": "+2/+1", "above_valence_band_eV": 3.35, "below_conduction_band_eV": 1.88}, {"charges": "+1/0", "above_valence_band_eV": 3.84, "below_conduction_band_eV": 1.39}, {"charges": "0/-1", "above_valence_band_eV": 4.61, "below_conduction_band_eV": 0.62}], "formation_energy_with_fermi_level_at_valence_band_top_eV": {"+2": -5.53, "+1": -2.19, "0": 1.65, "-1": 6.26}, "formation_energy_with_fermi_level_in_mid_gap_eV": -0.31, "growth_for_these_energies": {"favours_the_defect": "most", "chemical_potentials_from_elements_at_0_K_eV": {"O": -4.31}, "in_equilibrium_with": ["solid Lu₂O₃ from the Materials Project", "solid NbO from the Materials Project"]}, "opposite_growth": {"chemical_potentials_from_elements_at_0_K_eV": {"O": -1.1}, "in_equilibrium_with": ["O₂ gas at 1000 K and 1 bar"], "adds_to_formation_energy_eV": 3.21}, "unpaired_electrons": {"+2": 0, "+1": 1, "0": 0, "-1": 1}, "capture_of_a_carrier": {"charge_before": 1, "captures": "hole", "zero_phonon_line_eV": 3.35, "relaxation_energy_eV": null, "mean_phonon_energy_meV": null, "huang_rhys_factor": null, "classical_barrier_to_nonradiative_capture_eV": null, "emission_peak_if_radiative_eV": null, "emission_width_at_300_K_eV": null}}, "ground_state": {"method": "r²SCAN", "program": "our DFT code", "energy_above_hull_meV_per_atom": 0, "magnetic_order": "none"}, "notes_on_the_results": {"notes": ["Aligned by the mean electrostatic potential, HSE06's valence-band top lies 0.73 eV below r²SCAN's, and its conduction-band bottom 0.45 eV above r²SCAN's, whose gap is 4.04 eV with the supercell's settings. Unless it is said below, a deep level stays put while those edges move, so its depth changes by that edge's shift.", "At a charge of +2, its nearest Nb (at first 1.92 Å away) moves about 0.45 Å outwards, and its nearest Lu (at first 2.28 Å away) moves about 0.2 Å outwards. At a charge of +1, with one unpaired electron and 73% of the atoms' spin on one Nb, its nearest Nb (at first 1.92 Å away) moves about 0.1 Å outwards, and its nearest Lu (at first 2.28 Å away) moves about 0.15 Å outwards. At a charge of 0, its nearest Nb (at first 1.92 Å away) moves about 0.05 Å inwards, and its nearest Lu (at first 2.28 Å away) moves about 0.05 Å outwards. At a charge of −1, with one unpaired electron and 52% of the atoms' spin on one Nb, its nearest Nb (at first 1.92 Å away) moves about 0.1 Å inwards, and its nearest Lu (at first 2.28 Å away) moves by under 0.05 Å on average.", "Where a closed shell's last filled and first empty orbitals lay close in energy and were at least partly localised, our DFT code relaxed it in r²SCAN both without spin and as a triplet. For the charge of −2, where they lay 0.14 eV apart, the triplet puts an electron into the conduction band, and so isn't counted as a state of the defect; its total energy is 0.17 eV lower than the closed shell's. With the true, wider gap the defect might hold such a triplet, so the spin at −2 is unsure in r²SCAN. No state with opposed spins and no net moment was sought.", "For the charge of −2 the higher spin is passed over only for how its spread carriers are counted. With the true, wider gap the defect might hold them otherwise than in r²SCAN, and that spin might then be the lower. So the energy at a charge of −2 turns on that, and isn't settled. That leaves the list of stable charges unsettled.", "At a charge of +1 the defect can capture a hole from the valence-band top, which frees 3.35 eV. The energy that the atoms then give to phonons is too sensitive to the small forces that were left on the initial structure, so it isn't given, and nor is what follows from it. Any error in HSE06's gap passes into these energies. The hole is taken from its band's edge, though by this method it first traps itself in this crystal, by 0.30 eV, which would lower the zero-phonon line by as much.", "This method gives each carrier all of its band edge's move from r²SCAN to HSE06, or none of it, though a carrier may really take a part. Carriers in a wide orbital are given all of it, which raises the calculated state by 0.9 eV at a charge of −2, and may be too much. So the energy at a charge of −2 turns on that, and isn't settled.", "These numbers aren't settled, and are only for information. The charges that came out stable are +2, +1, 0 and −1. With the Fermi level at the valence-band top, the formation energy came out at 12.19 eV at a charge of −2.", "O₂ is taken as no richer than at 1000 K and 1 bar, and all else is at 0 K. With the Fermi level less than 2.77 eV above the valence-band top its energy is below zero, so it would form until it had pushed the Fermi level back.", "By this method, the last electron at a charge of −1 is bound hardly more deeply, if at all, than one that traps itself in the perfect crystal, which gains 0.65 eV with its self-interaction avoided. So it may belong or pass to the host, and that charge may not be stable. In such a compound of Nb, HSE06's gap may be too wide as well as too narrow, and the levels' depths err with it. The edges' error also passes into the formation energies of charged states, and of those with a shallow or localised carrier."]}, "run_times": {"this_property": ["Our DFT code, r²SCAN single point (12 atoms, 75 k-points): 7 s on 4 vCPUs (AMD EPYC).", "Our DFT code, HSE06 single point with band energies (12 atoms, 45 k-points, bands at 6 k-points): 54 s on 16 vCPUs (AMD EPYC).", "Our DFT code, r²SCAN single point with band energies (12 atoms, 128 k-points, bands at 4 k-points): 8 s on 4 vCPUs (AMD EPYC).", "Our DFT code, r²SCAN DFPT Γ-point phonons, permittivity and Born charges with their ground state (12 atoms, 75 k-points, further k-points of its own for the field's response): 22 s on 16 vCPUs (AMD EPYC).", "pydefect, finite-size charge corrections, 16 runs: 2 to 3 s each on 4 vCPUs, summing to 39 s.", "Our DFT code, r²SCAN relaxation of a supercell's atoms, to compare its spins, 2 runs (59 atoms, 1 k-point): 2.4 min (4 steps) and 9.8 min (spin-polarised, 7 steps) on 4 vCPUs (Intel Xeon).", "Its runs, timed or not, include those on the perfect crystal, and any on an element, but not those behind its hull of competing phases."]}}